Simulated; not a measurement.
{"formula": "HfTaAlC", "space_group": "P-6m2", "property": "relaxed structure and formation energy", "method": {"name": "r²SCAN", "program": "dft", "known_error": "On alloys and other crystals with few anions or none in our tests, it missed measured formation enthalpies by 0.05 eV per atom and volumes by 1.5% on average. Its competing phases and elements may have used any of our builds. Put on one zero, their energies agreed within 0.13 meV per atom in nine of ten, but about one magnetic run in fifty ended in another state."}, "notes": ["A learned potential took the relaxation's first steps, and DFT finished it. No distortion of lower symmetry was looked for, except any that an order of spins or orbitals brings, so the crystal may be unstable against one.", "The values with spin–orbit coupling rest on a further run, with no atom moved. All the others leave it out.", "The hull is built from a list of measured and predicted phases of these elements, in the same method. Most of those were relaxed by a learned potential and then loosely by DFT, which in a few left the potential's cell as it was.", "In our tests the cohesive energies of 22 transition metals missed by 0.4 eV per atom on average, and a compound carries its elements' errors in proportion.", "The states at the Fermi level are averaged over about 0.1 eV.", "A label such as Al1 counts that element's sites, in the structure's order.", "The formation energy is relative to hcp Hf, bcc Ta, fcc Al and graphite.", "Our list of phases has no other structure of this formula, so none was compared."], "structure": {"cell": {"a": 3.155, "c": 14.146}, "sites": [["Hf", "2g", 0, 0, 0.3344], ["Ta", "2h", "1/3", "2/3", 0.1555], ["Al", "1a", 0, 0, 0], ["Al", "1d", "1/3", "2/3", 0.5], ["C", "2i", "2/3", "1/3", 0.2421]], "relaxed_in": "r²SCAN", "before_relaxation": {"source": "a calculated one, made by putting other elements into a structure from the Materials Project or the Crystallography Open Database and relaxing it with the learned potential PET-OMat", "space_group": "P-6m2", "cell": {"a": 3.184, "c": 14.109}, "sites": [["Hf", "2g", 0, 0, 0.3326], ["Ta", "2h", "1/3", "2/3", 0.1563], ["Al", "1a", 0, 0, 0], ["Al", "1d", "1/3", "2/3", 0.5], ["C", "2i", "2/3", "1/3", 0.2402]]}}, "values": {"formation_energy_eV_per_atom": -0.692, "energy_above_hull_meV_per_atom": 33, "cohesive_energy_eV_per_atom": 7.07, "band_gap_eV": 0.0, "states_at_fermi_level_per_eV_per_atom": 0.33, "unenhanced_sommerfeld_coefficient_mJ_per_K2_per_mol_of_atoms": 0.77, "density_g_per_cm3": 10.85, "volume_Å3_per_atom": 15.24, "magnetic_order": "none", "formation_energy_with_spin_orbit_eV_per_atom": -0.697, "band_gap_with_spin_orbit_eV": 0.0, "states_at_fermi_level_with_spin_orbit_per_eV_per_atom": 0.31, "dimensions_of_bonding": 3, "is_polar": false, "nearest_neighbours_Å": {"Ta–C": 2.2, "Hf–C": 2.24, "Ta–Al": 2.86, "Hf–Al": 2.97}, "neighbours": {"Hf": "3 C at 2.24 Å, 3 Al at 2.97 Å, 3 Ta at 3.12 Å and 6 Hf at 3.16 Å", "Ta": "3 C at 2.20 Å, 3 Al at 2.86 Å, 3 Hf at 3.12 Å and 6 Ta at 3.16 Å", "Al1": "6 Ta at 2.86 Å and 6 Al at 3.16 Å [anticuboctahedron]", "Al2": "6 Hf at 2.97 Å and 6 Al at 3.16 Å [anticuboctahedron]", "C": "3 Ta at 2.20 Å and 3 Hf at 2.24 Å [CTa₃Hf₃ octahedron]"}, "lowest_mixture_of_other_formulas": [{"formula": "HfAl2", "space_group": "P6_3/mmc", "share_of_atoms": 0.375, "formation_energy_eV_per_atom": -0.512, "structure_is_from": "the Materials Project"}, {"formula": "Ta2C", "space_group": "P-3m1", "share_of_atoms": 0.375, "formation_energy_eV_per_atom": -0.698, "structure_is_from": "the Materials Project"}, {"formula": "HfC", "space_group": "Fm-3m", "share_of_atoms": 0.25, "formation_energy_eV_per_atom": -1.086, "structure_is_from": "the Materials Project"}], "energy_above_that_mixture_meV_per_atom": 33}, "notes_on_the_results": {"notes": ["Through its 3 C, Hf shares edges with 3 Ta, and corners with 6 Hf (Hf–C–Hf 89°) and 3 Ta. Through its 3 C, Ta shares edges with 3 Hf, and corners with 3 Hf and 6 Ta (Ta–C–Ta 92°). That count leaves out Al.", "No lower state came from starting with parallel or opposed spins."]}, "run_times": {"relaxation_and_ground_state": ["r²SCAN single point, 11 runs: from 5 s (8 atoms, 432 k-points, light settings) to 58 s (16 atoms, 288 k-points, spin-polarised, light settings) on 4 vCPUs, summing to 4.2 min.", "r²SCAN single point (8 atoms, 363 k-points, spin-polarised, light settings): 11 s on 16 vCPUs (Intel Xeon).", "r²SCAN single point (8 atoms, 1,024 k-points): 3 s on one H100 GPU.", "r²SCAN relaxation, 2 runs (8 atoms): 9 s (432 k-points, 6 steps) and 31 s (1,024 k-points, 4 steps) on 4 vCPUs.", "r²SCAN single point with band energies (8 atoms, 441 k-points, bands at 164 k-points): 27 s on 4 vCPUs (Intel Xeon Platinum 8488C).", "r²SCAN single point with density of states (8 atoms, 162 k-points, 1,296-point k-mesh for the density of states): 13 s on 4 vCPUs (Intel Xeon 6975P-C).", "r²SCAN+SOC single point with density of states (8 atoms, 162 k-points, 1,296-point k-mesh for the density of states): 92 s on 4 vCPUs (AMD EPYC 7R43).", "Together these used 31 vCPU-minutes and 3 s of an H100."]}}